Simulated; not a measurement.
{"formula": "Ba6BiB3S12", "space_group": "P2_1/c", "property": "relaxed structure and ground state", "method": {"name": "r²SCAN", "program": "dft", "spin_orbit_shift_from": {"band gap": "r²SCAN+SOC", "formation energy": "r²SCAN+SOC"}, "in_general": "The crystal is relaxed with density functional theory in a plane-wave PAW code, using r²SCAN, a meta-GGA functional, with spin. DFT starts from a learned potential's guess (PET-MAD or PET-OMat) where that lies near the starting structure, and from the starting structure too where the guess goes far. A few collinear magnetic orders are tried wherever a moment survives, and the relaxation keeps the starting symmetry unless such an order lowers it. All this is at 0 K, for perfectly ordered crystals, without zero-point energy, spin–orbit coupling, a Hubbard U or long-range dispersion forces."}, "caution": "Some of these results are doubtful; see the notes after them.", "structure": {"cell": {"a": 12.995, "b": 21.236, "c": 8.482, "beta": 101.84}, "sites": [["Ba", "4e", 0.012, 0.1568, 0.3642], ["Ba", "4e", 0.1093, 0.6329, 0.6625], ["Ba", "4e", 0.2626, 0.082, 0.062], ["Ba", "4e", 0.2683, 0.0115, 0.5531], ["Ba", "4e", 0.3677, 0.6384, 0.4066], ["Ba", "4e", 0.4869, 0.6653, 0.9694], ["Bi", "4e", 0.2594, 0.2476, 0.737], ["B", "4e", 0.0568, 0.0067, 0.7683], ["B", "4e", 0.2404, 0.7212, 0.0283], ["B", "4e", 0.4717, 0.5308, 0.7339], ["S", "4e", 0.0785, 0.0171, 0.2421], ["S", "4e", 0.0927, 0.0852, 0.7088], ["S", "4e", 0.1062, 0.2052, 0.0276], ["S", "4e", 0.1435, 0.7341, 0.3918], ["S", "4e", 0.1633, 0.5474, 0.3481], ["S", "4e", 0.2272, 0.6361, 0.0333], ["S", "4e", 0.2625, 0.1519, 0.417], ["S", "4e", 0.3379, 0.5563, 0.7327], ["S", "4e", 0.353, 0.7423, 0.659], ["S", "4e", 0.4051, 0.2062, 0.1083], ["S", "4e", 0.4342, 0.0874, 0.8146], ["S", "4e", 0.4931, 0.5498, 0.2077]], "relaxed_in": "r²SCAN", "starting_structure": "a measured one from the Crystallography Open Database", "before_relaxation": {"space_group": "P2_1/c", "cell": {"a": 12.946, "b": 21.17, "c": 8.421, "beta": 101.69}, "sites": [["Ba", "4e", 0.0121, 0.1581, 0.3697], ["Ba", "4e", 0.1096, 0.6322, 0.659], ["Ba", "4e", 0.2637, 0.0824, 0.0614], ["Ba", "4e", 0.2684, 0.012, 0.5496], ["Ba", "4e", 0.369, 0.6377, 0.4052], ["Ba", "4e", 0.4862, 0.6665, 0.9697], ["Bi", "4e", 0.26, 0.247, 0.738], ["B", "4e", 0.057, 0.0057, 0.7698], ["B", "4e", 0.2371, 0.7207, 0.0279], ["B", "4e", 0.472, 0.5306, 0.7349], ["S", "4e", 0.0785, 0.0187, 0.2383], ["S", "4e", 0.0923, 0.0848, 0.7096], ["S", "4e", 0.1096, 0.2049, 0.0266], ["S", "4e", 0.135, 0.7372, 0.3934], ["S", "4e", 0.1645, 0.5486, 0.3459], ["S", "4e", 0.2303, 0.6353, 0.0316], ["S", "4e", 0.2629, 0.1525, 0.4189], ["S", "4e", 0.3371, 0.5563, 0.7297], ["S", "4e", 0.3468, 0.74, 0.659], ["S", "4e", 0.4086, 0.206, 0.1158], ["S", "4e", 0.4334, 0.0874, 0.8146], ["S", "4e", 0.4934, 0.5497, 0.2036]]}}, "values": {"volume_Å3_per_atom": 26.04, "density_g_per_cm3": 4.2, "formation_energy_eV_per_atom": -1.648, "cohesive_energy_eV_per_atom": 4.76, "band_gap_eV": 2.92, "least_direct_gap_eV": 2.93, "formation_energy_with_spin_orbit_eV_per_atom": -1.635, "band_gap_with_spin_orbit_eV": 2.55, "magnetic_order": "none"}, "measured": ["The calculation began from the structure of COD 4342933 (Li et al., Inorganic Chemistry, 2015, doi:10.1021/acs.inorgchem.5b00189)."], "notes_on_the_results": {"notes": ["Relaxed Ba₆BiB₃S₁₂: space group P2_1/c, 88 atoms in the primitive cell, 26.04 Å³ per atom, 4.20 g/cm³", "Neighbours: Ba1 has 9 S (8 at 3.11 to 3.49 and 1 at 3.93 Å). Ba2 has 9 S (8 at 3.20 to 3.42 and 1 at 3.93 Å) [1 more S at 4.51 Å]. Ba3 and Ba6 have 9 S at 3.17 to 3.67 Å. Ba4 has 8 S at 3.18 to 3.36 Å. Ba5 has 9 S at 3.11 to 3.53 Å. Bi has 5 S (3 at 2.57 to 2.62 and 2 at 3.40 to 3.44 Å) [BiS₃ trigonal pyramid; 1 more S at 3.59 Å]. B1, B2 and B3 have 3 S at 1.80 to 1.83 Å. S1, S2, S11 and S12 have 1 B at 1.81 to 1.83 Å and 4 Ba at 3.17 to 3.44 Å. S3 and S10 have 1 Bi at 2.57 to 2.58 Å and 4 Ba at 3.20 to 3.67 Å. S4 and S6 have 1 B at 1.80 to 1.82 Å and 5 Ba at 3.11 to 3.93 Å. S5 and S8 have 1 B at 1.82 Å and 5 Ba at 3.24 to 3.49 Å. S7 has 2 Bi at 2.62 and 3.40 Å and 4 Ba at 3.19 to 3.36 Å. S9 has 1 B at 1.82 Å and 5 Ba (4 at 3.11 to 3.28 and 1 at 3.93 Å). The shortest Ba–B distance is 3.47 Å and Ba–Bi 3.92 Å.", "DFT ends in this structure both from the starting structure and from a learned potential's guess.", "Formation energy: −1.648 eV per atom, from bcc Ba (space group Im-3m), rhombohedral Bi (space group R-3m), α-rhombohedral B (space group R-3m) and orthorhombic S₈ (space group Fddd).", "Magnetism: no moments survive from a start with parallel spins.", "Band gap (r²SCAN): 2.92 eV, indirect, from the zone-boundary point k = (0.5, 0, 0) to a point near k = (0.06, 0, −0.12). At their nearest, the two edges' k-points lie 0.26 Å⁻¹ apart. The least direct gap is 2.93 eV, at a point near k = (0.06, 0, −0.12). Here k is in the reciprocal axes of the conventional cell.", "Band gap in r²SCAN, with spin–orbit coupling: 2.55 eV, against 2.92 eV without it. The edges weren't searched for, so the gap with it may be narrower. With it the gap is direct, or nearly so.", "In r²SCAN the coupling raises the formation energy by 0.013 eV per atom, to −1.635."], "on_the_method": {"caveats": ["The edges weren't searched for, so the gap with spin–orbit coupling may be narrower. With it the gap is direct, or nearly so."]}}, "run_times": {"this_calculation": ["The learned potential PET-MAD, first guess at the structure, which DFT may not use (88 atoms): 37 s on 4 vCPUs (AMD EPYC).", "r²SCAN single point, 4 runs (88 atoms): from 15 s (4 k-points) to 1.9 min (24 k-points) on 16 vCPUs, summing to 3.8 min.", "r²SCAN relaxation, 3 runs (88 atoms): from 30 s (4 k-points, 5 steps) to 3.3 min (6 k-points, 6 steps) on 16 vCPUs, summing to 4.7 min.", "r²SCAN single point with band energies, 4 runs (88 atoms, 6 k-points): from 86 s (bands at 15 k-points) to 2.3 min (bands at 33 k-points) on 16 vCPUs, summing to 7.5 min.", "r²SCAN+SOC single point with band energies (88 atoms, 4 k-points, bands at 15 k-points): 2.8 min on 16 vCPUs (AMD EPYC).", "Together these used 5.1 vCPU-hours."]}}